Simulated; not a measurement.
{"formula": "Ca2Zn5Si3", "space_group": "P-4m2", "property": "Bader charges", "method": {"name": "r²SCAN, with Bader's analysis of the density", "program": "our DFT code", "known_error": "In our tests on over 100 crystals, our DFT code's and VASP's mean charges of an element differed by 0.01 e in the median, and by about 0.3 e at most, in perchlorates, where our DFT code's match a calculation with all the electrons."}, "notes": ["Sites are numbered by element in the order of the structure's list, and are given only where an element's atoms differ by 0.05 e or more.", "A Bader charge is not an oxidation state: in a salt it's usually smaller, and in an alloy it also counts how the atoms share the space.", "Our own script averages the atoms' charges, and gives any maximum of the density on a bond between two like atoms of a non-metal or metalloid to those atoms.", "Electrons between the atoms, as in an electride, count as an atom's unless the density has a maximum there."], "caution": "The crystal's structure or ground state is in some doubt; see the notes after the results.", "structure": {"cell": {"a": 4.162, "c": 10.487}, "sites": [["Ca", "2g", 0, 0.5, 0.252], ["Zn", "1a", 0, 0, 0], ["Zn", "1b", 0.5, 0.5, 0], ["Zn", "1c", 0.5, 0.5, 0.5], ["Zn", "2g", 0, 0.5, 0.8609], ["Si", "1d", 0, 0, 0.5], ["Si", "2g", 0, 0.5, 0.6293]], "relaxed_in": "r²SCAN", "starting_structure": "a calculated one from the Alexandria database"}, "values": {"mean_charges_e": {"Ca": 1.4, "Zn": -0.24, "Si": -0.53}, "charges_of_unlike_sites_e": {"Zn1": -0.22, "Zn2": -0.23, "Zn3": 0.06, "Zn4": -0.41, "Si1": -0.26, "Si2": -0.66}, "mean_basin_volumes_Å3": {"Ca": 14.1, "Zn": 18.2, "Si": 20.8}}, "ground_state": {"method": "r²SCAN", "program": "our DFT code", "energy_above_hull_meV_per_atom": 119, "magnetic_order": "none"}, "notes_on_the_results": {"notes": ["The remaining notes are on the crystal's structure and ground state.", "The crystal lies 119 meV per atom above another structure of this formula, one built by analogy with a form of Sr₂Zn₅Si₃, in space group P4mm."]}, "run_times": {"this_property": ["Our DFT code, r²SCAN single point with Bader charges (10 atoms, 486 k-points): 40 s on 4 vCPUs (Intel Xeon)."]}}